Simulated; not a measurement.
{"formula": "Gd2InGe2", "space_group": "P4/mbm", "property": "optical response and colour of a metal", "method": {"name": "r²SCAN", "program": "dft", "known_error": "In our tests on 21 metals, its reflectance near 633 nm missed the measured one by 4 percentage points in the median, but by 19 to 28 in copper, TiN and AuAl₂, and in an earlier test by 38 in VN."}, "notes": ["The spectrum is that of independent particles, without local fields or spin–orbit coupling. The free electrons' damping isn't calculated, but taken as 0.1 eV. The transitions between bands are smeared by 0.1 eV, and their lifetimes, which would smooth peaks and dips, are left out.", "A reflectance is a flat surface's at normal incidence, and the colour is that of its mirror reflection in daylight. They and ε are means over polarisations. The film is free-standing and has that mean ε, and the sunlight is AM1.5G. The sphere is far smaller than the wavelength, and a value for a range is a mean over photon energy. The dip is the lowest clear local minimum from 390 to 750 nm, and its place is only rough.", "These are the figures of the magnetic order that is given, and can change much with that order. The plasma energy and colour can be far off if the moments are false. r²SCAN misplaces the f levels of Gd, so the transitions from or to them are unreliable.", "The lowest plasmon is taken as the first energy at which ε₁ rises through zero with an ε₂ under 2, or under 5 if that zero is sharp. The strongest peak of energy loss can lie far higher. Over 8 eV ε₁ often grazes zero, so the plasmon can be many eV wide, and another zero could have counted. Its energy hasn't been tested against measurement.", "The remaining notes are on the crystal's structure and ground state.", "r²SCAN can choose the wrong magnetic order in a metal."], "caution": "The crystal's structure or ground state is in some doubt; see the notes after the results.", "structure": {"cell": {"a": 7.396, "c": 4.263}, "sites": [["Gd", "4g", 0.179, 0.679, 0], ["In", "2b", 0, 0, 0.5], ["Ge", "4h", 0.3799, 0.8799, 0.5]], "relaxed_in": "r²SCAN", "starting_structure": "a measured one from the Crystallography Open Database"}, "values": {"unscreened_plasma_energy_of_free_electrons_eV": 3.02, "polarisation_of_plasmon_and_onset": "none, as they are those of the mean ε", "lowest_plasmon_eV": 14.24, "interband_onset_eV": null, "reflectance_percent": {"450 nm": 51, "550 nm": 51, "633 nm": 49, "650 nm": 49}, "permittivity_at_633_nm": {"ε1": 6.1, "ε2": 19}, "dip_in_reflectance": {"wavelength_nm": 650, "reflectance_percent": 49}, "interband_ε2": {"0.5 eV": 30, "0.75 eV": 25, "1 eV": 30, "1.25 eV": 32, "1.5 eV": 30, "2 eV": 19, "3 eV": 19, "5 eV": 8.1}, "colour_CIELAB": {"L*": 76, "a*": -1, "b*": 0, "C*": 1}, "sunlight_absorbed_by_an_opaque_piece_percent": 46, "daylight_through_a_10_nm_film_percent": 21, "width_of_hyperbolic_range_eV": 0.0, "absorption_of_a_small_sphere_in_water_um2_per_um3": {"400 to 700 nm": 12, "700 to 1350 nm": 4.7}, "mean_interband_ε2_from_800_to_2500_nm": 29}, "ground_state": {"method": "r²SCAN", "program": "dft", "energy_above_hull_meV_per_atom": 0, "magnetic_order": "antiferromagnetic"}, "notes_on_the_results": {"notes": ["The free electrons' plasma energy is 3.02 eV (3.0 across c and 3.1 along c). The mean ε₁ first rises through zero at 0.60 eV, but with an ε₂ of 30 that is too damped to count as a plasmon. The lowest zero that is sharp, or has little loss, is the plasmon at 14.24 eV.", "Up to 8 eV, the mean ε₂ of the transitions between bands has a local peak of 32 at 1.3 eV. It is already over 1 at 0.3 eV, the lowest energy that is looked at, so no onset is given. A clear window, in which it stays under 1 just above the plasmon, is looked for only where the plasmon lies under 5 eV.", "The absorption of a small sphere of it in water has no strong, clear peak between 0.5 and 5 eV, but rises to 65 μm² per μm³ by 5 eV. The sphere's plasmon needs ε₁ near −3.5 and a small ε₂.", "From 2.71 eV to 4.64 eV, ε₁ is negative for one polarisation and positive for another, and that is the widest of several such stretches. But to count as hyperbolic it has to be larger in size than ε₂ in both, and no such range is 0.05 eV wide. Within that stretch it comes nearest at 3.17 eV, where ε is −5.9 + 22i across c and 3.4 + 13i along c.", "The remaining notes are on the crystal's structure and ground state.", "Learned potentials relaxed some other structures of this formula and put them higher, and DFT didn't calculate them, so one may still be lower."]}, "run_times": {"this_property": ["r²SCAN single point with independent-particle optics (20 atoms, 192 k-points, 226 empty bands, spin-polarised): 2.8 h on 16 vCPUs (AMD EPYC)."]}}